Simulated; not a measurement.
{"formula": "Ca2Sb2O7", "space_group": "Imma", "property": "point defect", "of": {"defect": "Ca on Sb's site", "site": ["Sb", "4d", 0.25, 0.25, 0.75]}, "method": {"name": "r²SCAN supercell at one k-point, searched from several starting structures in PBEsol, corrected for its size, and set against HSE06's band edges", "program": "VASP 6.6.1, with our DFT code for the band edges and the permittivity, and pydefect 0.10.1 for the correction", "known_error": "This sort of defect wasn't checked systematically, but donors' levels deeper than 0.1 eV were 0.4 eV from measured ones on average, and anion vacancies' 0.6 eV, and localised holes were up to 0.8 eV too deep; formation energies were 0.5 eV off for Schottky and Frenkel pairs, nearly all in halides, and a like calculation of neutral oxygen vacancies was 0.8 eV off."}, "notes": ["This Ca has no valence electron left to give once the defect's charge is −3, so at −1 the further holes are on the host's atoms. Only the nearest neighbours are listed, so longer bonds may be left out. HSE06 often makes so wide a gap too narrow, by a few tenths of an eV or, in the widest, by over 2 eV, so levels may lie further from one edge or both than is given, and one just inside the true gap may be missed. The edges' error also passes into the formation energies of charged states, and of those with a shallow or localised carrier.", "The remaining notes are on the crystal's structure and ground state.", "The gap in r²SCAN is typically 20 to 30% too narrow, by our tests."], "caution": "Some of these results are doubtful; see the notes after them.", "values": {"host_band_gap_eV": 3.78, "stable_charges": [0, -1, -2, -3], "further_charges_may_be_stable": true, "transition_levels": [{"charges": "0/-1", "above_valence_band_eV": null, "below_conduction_band_eV": null}, {"charges": "-1/-2", "above_valence_band_eV": null, "below_conduction_band_eV": null}, {"charges": "-2/-3", "above_valence_band_eV": 1.97, "below_conduction_band_eV": 1.81, "kind": "hole localised at the defect"}], "formation_energy_with_fermi_level_at_valence_band_top_eV": {"0": null, "-1": 7.44, "-2": 8.17, "-3": 10.14}, "formation_energy_with_fermi_level_in_mid_gap_eV": 4.39, "growth_for_these_energies": {"favours_the_defect": "most", "chemical_potentials_from_elements_at_0_K_eV": {"Ca": -5.34, "Sb": -3.79}, "in_equilibrium_with": ["O₂ gas at 1000 K and 1 bar", "solid CaO from the Materials Project"]}, "opposite_growth": {"chemical_potentials_from_elements_at_0_K_eV": {"Ca": -5.19, "Sb": -0.31}, "in_equilibrium_with": ["solid CaSb₂O₆ from the Materials Project", "solid Sb₂O₃ from the Materials Project"], "adds_to_formation_energy_eV": 3.33}, "unpaired_electrons": {"-1": 0, "-2": 1, "-3": 0}, "capture_of_a_carrier": {"charge_before": -2, "captures": "electron", "zero_phonon_line_eV": 1.81, "relaxation_energy_eV": 1.49, "mean_phonon_energy_meV": 60, "huang_rhys_factor": 24.7, "classical_barrier_to_nonradiative_capture_eV": 0.02, "emission_peak_if_radiative_eV": null, "emission_width_at_300_K_eV": null}}, "structure": {"cell": {"a": 7.314, "b": 10.228, "c": 7.479}, "sites": [["Ca", "4a", 0, 0, 0], ["Ca", "4c", 0.25, 0.25, 0.25], ["Sb", "4b", 0, 0, 0.5], ["Sb", "4d", 0.25, 0.25, 0.75], ["O", "4e", 0, 0.25, 0.8472], ["O", "8h", 0, 0.0938, 0.2713], ["O", "16j", 0.2086, 0.1182, 0.5634]], "relaxed_in": "r²SCAN", "starting_structure": "a calculated one from the Materials Project"}, "ground_state": {"method": "r²SCAN", "program": "our DFT code", "energy_above_hull_meV_per_atom": 0, "magnetic_order": "none"}, "notes_on_the_results": {"notes": ["Charges from +3 to −3 were calculated, in a supercell of 88 atoms whose images lie 10.5 Å apart. There, at one mean-value k-point, away from Γ, VASP relaxed 30 defect structures with PBEsol, and then, with r²SCAN, the best at each charge that the defect held. A relaxation stops, often at its first step in the second functional, once it is predicted to gain under 4 meV more in the first or 8 meV in the second, and that gain is counted. One that runs out of steps may have up to 50 meV left. The size correction (after Kumagai and Oba) uses a static permittivity of 12 to 21 by axis. Of two sites it is on the one that is lowest at a charge of −3, by 0.10 eV in PBEsol. Its other charges were started only there, and on another site its levels may differ.", "Aligned by the mean electrostatic potential, HSE06's valence-band top lies 0.84 eV below r²SCAN's, and its conduction-band bottom 0.29 eV above r²SCAN's, whose gap is 2.65 eV with the supercell's settings. These values leave out spin–orbit coupling, which hardly changes the ground state's gap. Unless it is said below, a deep level stays put while those edges move, so its depth changes by that edge's shift.", "The level (0/−1) isn't settled: at a charge of 0, its hole might trap itself in so polar a crystal, and no distortion that would trap it was calculated. The level (−1/−2) isn't settled, since if the localised hole comes out too deep, it comes out too near the valence band. The crossing (−1/−3) doesn't depend on that, and lies 1.35 eV above the valence-band top. At the level (−2/−3) the hole is localised on a pair of O that were 2.61 Å apart. Its energy is taken from the orbital that it empties, in the distorted cell with that orbital filled, since r²SCAN would spread it out, and moves with the valence-band top from r²SCAN to HSE06. It isn't known whether the defect can turn positive.", "At a charge of −3, it has 6 O at 2.19 Å, where Sb had 6 O at 1.97 Å. At a charge of −1, it has 6 O at 2.16 to 2.44 Å, where Sb had 6 O at 1.97 Å, and one O atom has moved 2.1 Å off its site, and two O have formed a bond of 1.49 Å. At a charge of −2 the defect has the localised hole. It is shared by two O, which close from 2.61 to 2.27 Å and hold 47% and 44% of its orbital.", "At a charge of −2 the defect can capture an electron from the conduction-band bottom, which frees 1.81 eV. The atoms then move, by 3.0 amu^½ Å in mass-weighted distance, and give 1.49 eV to phonons, so the emission peaks at 0.32 eV. Of that relaxation, 0.38 eV is the correction for the cell's size, mostly for the ions' polarisation beyond it. The motion and its forces are only those within the cell. By the forces that set off that motion, the phonons' mean energy is 60 meV, and so the Huang–Rhys factor is 25. That makes the band 0.71 eV wide at half its height in the cold, and 0.78 eV at 300 K. The two states' parabolas cross 0.02 eV up, which is the classical barrier to capture without light. Any error in HSE06's gap passes into these energies. Stiff modes rule the phonons' mean energy, so the Huang–Rhys factor is a lower bound. By these energies so much of what the capture frees goes to phonons that it would hardly give light, so its peak and width are only for information. In our tests in GaN, this method's emission peaks were 0.15 to 0.9 eV too low.", "These further numbers aren't settled. States at a charge of +2, +1 and 0 aren't counted, since this method can't put a further, loosely held hole on the same footing as the trapped first one. If they are counted, then by r²SCAN's own states, at +3, +2, +1, 0, −1, −2 and −3, without the trapped one, (+2/+1) lies 0.67 eV above the valence-band top, (+1/0) lies 1.06 eV above the valence-band top, (0/−3) lies 1.37 eV above the valence-band top and the metastable (0/−1) lies 1.42 eV above the valence-band top.", "By this method a hole also traps itself in the perfect crystal, by 0.66 eV, so no more than the rest of its depth binds it to the defect.", "These numbers aren't settled, and are only for information. With the Fermi level at the valence-band top, the formation energy came out at 7.35 eV or less at a charge of 0. A bound isn't a run's energy, but that of the next charge with a weakly bound carrier added. Counted from the valence-band top, the runs put the level (−1/−2) at 0.73 eV.", "O₂ is taken as no richer than at 1000 K and 1 bar, and all else is at 0 K. With the Fermi level less than 0.40 eV below the conduction-band bottom its energy is below zero, so it would form until it had pushed the Fermi level back.", "The remaining notes are on the crystal's structure and ground state.", "Only estimates put some other structures of this formula higher, so one may still be lower. They rest partly on a stored DFT result in our DFT code's r²SCAN+rVV10, shifted by a fit to the scale of our DFT code's r²SCAN, and partly on structures that a learned potential relaxed, and DFT didn't."]}, "run_times": {"this_property": ["Our DFT code, r²SCAN single point (22 atoms, 45 k-points): 6 s on 4 vCPUs (Intel Xeon 6975P-C).", "Our DFT code, HSE06 single point with band energies (22 atoms, 45 k-points, bands at 2 k-points): 1.9 min on 16 vCPUs (AMD EPYC).", "Our DFT code, r²SCAN single point with band energies (22 atoms, 4×4×4 k-mesh, bands at 4 k-points): 14 s on 4 vCPUs (Intel Xeon 6975P-C).", "Our DFT code, r²SCAN DFPT Γ-point phonons, permittivity and Born charges with their ground state (22 atoms, 45 k-points, further k-points of its own for the field's response): 55 s on 16 vCPUs (AMD EPYC).", "pydefect, finite-size charge corrections, 38 runs: 2 to 4 s each on 4 vCPUs, summing to 90 s.", "Its runs, timed or not, include those on the perfect crystal, and any on an element, but not those behind its hull of competing phases."]}}